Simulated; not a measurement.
{"formula": "CuTiPSe5", "space_group": "P-1", "property": "point defect", "of": {"defect": "Mn on Cu's site", "site": ["Cu", "2i", 0.447, 0.732, 0.8628]}, "method": {"name": "DD-RSH-CAM supercell at one k-point, with the atoms held where r²SCAN+rVV10 left them after a search in PBEsol, and corrected for its size", "program": "VASP 6.6.1, with our DFT code for the band gap and the permittivities, and pydefect 0.10.1 for the correction", "known_error": "Only four levels of V to Ni in semiconductors were checked, which were 0.5 eV from measured ones on average and up to 1.2."}, "notes": ["Charges from +4 to 0 were calculated, in a supercell of 96 atoms whose images lie 11.4 Å apart. There, at one mean-value k-point, away from Γ, VASP relaxed 30 defect structures with PBEsol, and then, with r²SCAN+rVV10, the best at each charge that the defect held. A relaxation stops, often at its first step in the second functional, once it is predicted to gain under 4 meV more in the first or 8 meV in the second, and that gain is counted. One that runs out of steps may have up to 50 meV left. The size correction (after Kumagai and Oba) uses a static permittivity of 6.7 to 19.0 by axis, from our DFT code's perturbation theory with r²SCAN. That functional gives this crystal a direct gap of only 0.40 eV, so the permittivity is a rough one, from a coarse k-mesh that avoids the points of high symmetry. Of two sites it is on the one that is lowest at a charge of +4, by 0.09 eV in PBEsol. Its other charges were started only there, and on another site its levels may differ.", "Only the nearest neighbours are listed, so longer bonds may be left out.", "The remaining notes are on the crystal's structure and ground state.", "r²SCAN+rVV10 puts Cu's and Ag's filled d levels too high, so such a compound's gap is typically 0.6 to 1.1 eV too narrow, and can close."], "caution": "Some of these results are doubtful; see the notes after them.", "values": {"host_band_gap_eV": 1.15, "stable_charges": [0], "further_charges_may_be_stable": true, "transition_levels": []}, "structure": {"cell": {"a": 7.29, "b": 7.202, "c": 15.276, "alpha": 78.32, "beta": 89.96, "gamma": 76.75}, "sites": [["Cu", "2i", 0.0355, 0.3471, 0.3714], ["Cu", "2i", 0.447, 0.732, 0.8628], ["Ti", "2i", 0.2256, 0.4997, 0.4998], ["Ti", "2i", 0.2727, 0.5028, 0.9999], ["P", "2i", 0.0649, 0.2148, 0.1554], ["P", "2i", 0.4636, 0.6578, 0.6478], ["Se", "2i", 0.0088, 0.4596, 0.8848], ["Se", "2i", 0.0616, 0.2289, 0.529], ["Se", "2i", 0.0925, 0.0806, 0.2943], ["Se", "2i", 0.1534, 0.8667, 0.9257], ["Se", "2i", 0.2516, 0.5549, 0.3283], ["Se", "2i", 0.275, 0.4438, 0.6717], ["Se", "2i", 0.3191, 0.1395, 0.0716], ["Se", "2i", 0.4122, 0.8996, 0.7113], ["Se", "2i", 0.4393, 0.7597, 0.4997], ["Se", "2i", 0.4754, 0.612, 0.1003]], "relaxed_in": "r²SCAN+rVV10", "starting_structure": "a guess, made by putting other elements into another crystal's structure, and relaxing or resizing it with learned potentials"}, "ground_state": {"method": "r²SCAN+rVV10", "program": "our DFT code", "energy_above_hull_meV_per_atom": 0, "magnetic_order": "none"}, "notes_on_the_results": {"notes": ["Those differ slightly, which adds to the error of any difference between the runs, and can by itself fail a check.", "VASP then ran DD-RSH-CAM on three of the defect's structures and on the perfect cell, with the atoms held. Those are the states that were stable in r²SCAN or might become so, with any other spin that lay lowest in PBEsol but that neither of the two could hold, and the hybrid hasn't tested any other charge. The valence-band top is the perfect cell's highest level, moved by r²SCAN's step from its k-point to the true top, and the gap of 1.1 eV is DD-RSH-CAM's by our DFT code. DD-RSH-CAM's share of exact exchange falls from 100% at short range to 11% at long range, which is the inverse of the crystal's electronic permittivity, and is half way between at 0.4 Å. Where a band edge is made of d levels whose shell isn't full, DD-RSH-CAM's gap can be far too wide: by 1 to 3 eV in the monoxides from MnO to NiO (Liu et al., 2020, J. Phys.: Condens. Matter 32, 015502). In our tests it is 0.7 eV too wide in TiO₂, whose shell is empty, and in LiCoO₂, whose cobalt has no moment, it is 6.5 eV where HSE06 gives 4.2. In our tests DD-RSH-CAM gives Cu₂O its measured gap, but makes those of CuCl, CuBr and CuI 0.5 to 0.8 eV too wide.", "The defect is neutral at every Fermi level, with no level found in the gap. No positive state was found to be stable in the gap. No negative state was found to be stable in the gap.", "Counting from the valence-band top, the study from r²SCAN+rVV10's energies, in HSE06's gap of 0.9 eV, has no level in the gap.", "At a charge of 0, with four unpaired electrons and 80% of the atoms' spin on one Mn, it has 4 Se at 2.46 to 2.54 Å and 1 Ti at 3.05 Å, where Cu had 4 Se at 2.36 to 2.42 Å and 1 Ti at 2.88 Å.", "In DD-RSH-CAM some of the charge is in a band at a charge of +2, so that state is left out.", "Where Mn has a partly filled d or f shell, its levels are less sure, since its structures and spins come from semilocal functionals, and a hybrid too can misplace such a shell. No run was made at a negative charge, since the search stops where PBEsol shows no level of the defect's own for more electrons, so such a state isn't ruled out."]}, "run_times": {"this_property": ["Our DFT code, r²SCAN DFPT permittivity and Born charges with their ground state (32 atoms, 60 k-points, 120-point k-mesh for the density and further k-points of its own for the field's response): 12 min on 32 vCPUs (Intel Xeon).", "Our DFT code, RPA@r²SCAN dielectric matrix at one q-point with its ground state (32 atoms, 2 k-points, 3,186 empty bands, 100 eV screening cutoff): 10 min on 16 vCPUs (Intel Xeon).", "Our DFT code, DD-RSH-CAM single point (32 atoms, 12 k-points): 10 min on 32 vCPUs (Intel Xeon).", "Our DFT code, DD-RSH-CAM's screened stand-in single point with band energies (32 atoms, 12 k-points, bands at 2 k-points): 12 min on 32 vCPUs (Intel Xeon).", "Our DFT code, r²SCAN single point, 2 runs (32 atoms): 12 s (16 k-points) and 31 s (60 k-points) on 16 vCPUs (AMD EPYC).", "Our DFT code, r²SCAN single point with band energies, 3 runs (32 atoms): from 21 s (24 k-points, bands at 4 k-points) to 87 s (36 k-points, bands at 134 k-points) on 16 vCPUs, summing to 2.4 min.", "Our DFT code, HSE06 single point with band energies (32 atoms, 12 k-points, bands at 2 k-points): 5.8 min on 32 vCPUs (Intel Xeon).", "Our DFT code, HSE06 single point (32 atoms, 12 k-points): 4.2 min on 32 vCPUs (Intel Xeon).", "Our DFT code, r²SCAN DFPT permittivity and Born charges with their ground state (32 atoms, 12 k-points): 32 min on 16 vCPUs (AMD EPYC).", "Our DFT code, r²SCAN DFPT Γ-point phonons with their ground state (32 atoms, 12 k-points): 2.6 min on 16 vCPUs (AMD EPYC).", "pydefect, finite-size charge corrections, 28 runs: 2 to 4 s each on 4 vCPUs, summing to 63 s.", "Its runs, timed or not, include those on the perfect crystal, and the semilocal search for the defect's structures."]}}